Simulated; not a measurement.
{"formula": "Cu2Cd0.75Mn0.25SnS4", "space_group": "I-42m", "property": "random alloy", "of": {"alloy": "Cu2Cd1-xMnxSnS4", "x": 0.25}, "method": {"name": "r²SCAN on a special quasirandom cell of 128 atoms, at 0 K and without the entropy of mixing; the gap is HSE06's without spin–orbit coupling, from that cell's highest filled level to its lowest empty one", "program": "The DFT code, and icet 4.0 for the arrangement", "known_error": "We have no test on such alloys, and in our tests on seven alloys with a gap and no moments, whose interaction parameters were between 0 and 0.25 eV, those lay 0.03 eV from measured or fitted values on average, usually above."}, "notes": ["In our tests two codes' mixing energies differed by up to 1.3 meV per atom, which here would be 0.06 eV in the interaction parameter.", "Without a U, r²SCAN's gap in a compound with moments on an open d shell can be several times too narrow, or missing.", "r²SCAN can choose the wrong magnetic order for an end member, or give one to a crystal that really has none.", "The cell holds only 4 Mn atoms, so it is a rough stand-in for a random alloy.", "The distances are means over each shared site's 4 nearest atoms."], "values": {"band_gap_eV": null, "mixing_energy_meV_per_atom": 0.9, "interaction_parameter_eV_per_shared_site": 0.038, "formation_energy_eV_per_atom": -0.546, "net_spin_moment_μB_per_atom": 0.0, "mean_sizes_of_spin_moments_in_atomic_spheres_μB": {"Mn": 4.18}, "density_g_per_cm3": 4.67, "volume_Å3_per_atom": 20.97, "volume_above_vegards_law_percent": 0.0, "mean_nearest_neighbour_distances_Å": {"Cd–S": 2.54, "Mn–S": 2.43}}, "structure": {"cell": {"a": 5.557, "c": 10.866}, "sites": [["Cu", "4d", 0, 0.5, 0.25], [{"Cd": 0.75, "Mn": 0.25}, "2a", 0, 0, 0], ["Sn", "2b", 0, 0, 0.5], ["S", "8i", 0.2441, 0.2441, 0.3616]], "relaxed_in": "r²SCAN", "starting_structure": "one between the relaxed Cu2CdSnS4 and Cu2MnSnS4, both begun in the structure of Cu2CdSnS4, which is a calculated one from the Materials Project"}, "ground_state": {"method": "r²SCAN", "program": "dft", "energy_above_hull_meV_per_atom": 7}, "notes_on_the_results": {"notes": ["Its gap in HSE06 has no value. The magnetic cell is over our size limit for HSE06, of about 1370 valence electrons.", "Among measured and predicted phases the hull is of Cu3SnS4 (I-42m), CdS (P6_3mc), SnS (Pnma) and MnS (F-43m), and lies 6 meV per atom below the end members in this structure, from which the mixing energy is taken.", "The cell's spins were started in the antiferromagnetic order that was found for Cu2MnSnS4. No other start was tried, so a lower state may exist, and a real alloy's spins may be disordered. The mixing energy is taken from each end member's own lowest state, which for Cu2CdSnS4 has no moments.", "The search for the arrangement kept half of the Mn atoms on the sites of each direction of spin, as a random alloy has them on average.", "The structure is the supercell's average, in Cu2CdSnS4's symmetry, and the atoms lie up to 0.10 Å from its sites. A learned potential took the relaxation's first steps, and DFT finished it.", "The formation energy is relative to fcc Cu, hcp Cd, antiferromagnetic δ-Mn (lower in r²SCAN than its usual form), grey Sn and orthorhombic S₈.", "The MnS on the hull lies 45 meV per atom below its usual form, which is in space group Fm-3m (COD 9008675)."]}, "run_times": {"this_property": ["r²SCAN single point, 6 runs (8 atoms): from 3 s (75 k-points) to 8 s (256 k-points) on 4 vCPUs (AMD EPYC 9R45), summing to 34 s.", "r²SCAN single point (128 atoms, 3×3×3 k-mesh, spin-polarised): 39 min on 16 vCPUs (Intel Xeon).", "r²SCAN relaxation (8 atoms, 147 k-points, 4 steps): 13 s on 4 vCPUs (Intel Xeon 6975P-C).", "r²SCAN relaxation (128 atoms, 8 k-points, spin-polarised, 4 steps): 24 min on 16 vCPUs (Intel Xeon).", "r²SCAN single point with band energies, 2 runs (8 atoms, 147 k-points): 5 s (bands at 3 k-points) and 18 s (bands at 90 k-points) on 4 vCPUs (AMD EPYC).", "r²SCAN single point with band energies, 2 runs (128 atoms, 3×3×3 k-mesh, spin-polarised): 17 min (bands at 8 k-points) and 25 min (bands at 48 k-points) on 16 vCPUs (Intel Xeon).", "r²SCAN+SOC single point with band energies, 2 runs (8 atoms, 75 k-points): 16 s (with a search for the band edges over many further k-points) and 22 s (bands at 8 k-points) on 4 vCPUs.", "The learned potential PET-OMat, first guess at the structure, which DFT may not use (8 atoms): 9 s on 4 vCPUs (AMD EPYC).", "r²SCAN single point, 7 runs (spin-polarised): from 7 s (8 atoms, 75 k-points, light settings) to 24 s (16 atoms, 64 k-points, light settings) on 4 vCPUs (AMD EPYC), summing to 1.7 min.", "r²SCAN single point, 2 runs (16 atoms, spin-polarised): 12 s (64 k-points, light settings) and 17 s (128 k-points) on 16 vCPUs (AMD EPYC).", "r²SCAN relaxation (8 atoms, 245 k-points, spin-polarised, 5 steps): 10 s on 16 vCPUs (AMD EPYC).", "r²SCAN single point with band energies, 2 runs (16 atoms, 128 k-points, spin-polarised): 17 s (bands at 5 k-points) and 49 s (bands at 141 k-points) on 16 vCPUs (AMD EPYC).", "The learned potential PET-OMat, relaxations of the shaken end members, with the choice of their supercell (128 atoms): 41 s on 4 vCPUs (AMD EPYC).", "icet and the learned potential PET-OMat, search for a special quasirandom structure, and its relaxation to start DFT from, 2 runs (128 atoms): 27 to 40 s each on 4 vCPUs (AMD EPYC).", "Together these used 29 vCPU-hours.", "Of these, the runs added for a random alloy's supercell (methods run: r²SCAN, a learned potential) used 29 vCPU-hours.", "A calculation may also rest on runs that weren't added for it.", "Its runs, timed or not, include those on its pure end members."]}}